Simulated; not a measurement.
{"material": "amorphous SiO₂/largely crystalline HfO₂ with an oxide layer of 50% Dy and 50% Gd", "family": "dipole layers between amorphous silica and largely crystalline hafnia", "design": {"dopant": "Dy", "codopant": "Gd", "share": 50}, "added_cations_1e14_per_cm2": {"Dy": 3.63, "Gd": 3.63}, "method": "Learned potentials made this structure. NEP89 quenched the two films, and PET-MAD relaxed them, and then, with every mass set to 25 u, melted the middle of the stack at 5000 K, held it at 3200 K for 4.5 ps, cooled it to 1400 K in 9 ps and then to 100 K, and relaxed it. r²SCAN in VASP at 420 eV (PAW, Γ point, dipole correction) then relaxed it for up to 12 steps, towards 0.12 eV/Å. Atoms tagged 0 stayed where the potentials put them, and those tagged 2 moved as one body. A threshold shift is the vacuum step of a blank, which is the same stack with a layer of HfO₂, less this stack's. The learned potential is poor for open 4f shells, so it melted Y in place of Dy, and only the DFT relaxation tells the two apart. There Dy is trivalent, with its 4f electrons held in the core, so their levels are left out of the gap. The learned potential is poor for open 4f shells, so it melted Y in place of Gd, and only the DFT relaxation tells the two apart. There Gd is trivalent, with its 4f electrons held in the core, so their levels are left out of the gap. Our DFT code has no PAW file of Eu, Gd or Yb with 4f in the core, so VASP calculated these cells. The undoped ones are our DFT code's.", "check_against_measurements": "This method missed its check: for six elements, differences between mean shifts were 0.32 V off, where 0.25 was allowed and predicting no change gives 0.44. That supports a large change's direction, and not its size. The other quantities are unchecked. Measured with Dy alone, in other stacks: about −0.25 V from a 1 nm cap, of which an unknown share reached the interface (Van Elshocht et al., Journal of Vacuum Science and Technology B 27, 209, 2009). Measured with Gd alone, in other stacks: about −0.35 V from a cap of unknown dose, though +0.11 V without the gate's silicon overlayer (Caraveo-Frescas et al., Applied Physics Letters, 2012).", "limits": "There is no silicon channel, gate metal or fixed charge, and the layer was put at the interface by hand. The potentials have no explicit long-range electrostatics. PET-MAD's energies favour large dipoles more than r²SCAN's do, so it probably exaggerates differences between layers. The slab's free faces can set its gap. The melt's height is fixed by an assumed volume for each oxide, which the added thickness mostly repeats.", "note": "This is one small glass. Its step scatters from glass to glass by 0.6 to 1.2 V, depending on the layer, so only the mean of many is a prediction. A state's shares are of its weight inside VASP's PAW spheres, and another division would give other shares.", "caution": "Some of these results are doubtful; see the notes after them.", "zero_of_the_shifts": "The blank only adds HfO₂ to HfO₂, which should shift nothing, yet its vacuum step lies 0.26 ± 0.05 V from that of the stack with no layer, for an unknown cause. So the zero of these shifts is unsure by about that much, and those from the blank were mostly more negative than the measured ones.", "threshold_shift_of_all_cells_V": {"mean": -0.397, "standard_error": 0.07, "cells": 128, "mean_from_the_stack_with_no_layer": -0.133}, "r2SCAN": {"vacuum_step_hafnia_less_silica_eV": -0.867, "slab_gap_eV": 4.297, "highest_filled_state_shares": {"O": 0.92, "Si": 0.0, "Hf": 0.08, "Gd": 0.0, "Dy": 0.0}, "lowest_empty_state_shares": {"O": 0.14, "Si": 0.0, "Hf": 0.86, "Gd": 0.0, "Dy": 0.0}, "threshold_shift_V": -0.304, "largest_force_left_eV_per_angstrom": 0.87, "dopants": {"Dy": {"effective_coordination_number": 5.26, "oxygen_bond_angstrom": 2.275, "share_of_its_oxygens_on_Si": 0.62, "share_of_its_oxygens_on_Hf": 0.38}, "Gd": {"effective_coordination_number": 5.09, "oxygen_bond_angstrom": 2.297, "share_of_its_oxygens_on_Si": 0.4, "share_of_its_oxygens_on_Hf": 0.65}}, "Si_O_Si_bridges": 42, "oxygens_on_one_Si": 12, "O_O_bonds": 0}, "structure_from_the_learned_potentials": {"cell_angstrom": [10.5, 10.5, 29.0], "elements": "O O O O O Si Si O O O O O O O Si O O Si O O O Si Si Si Si O O Si O O O Si O Si O O O O O O O Si O O O Si O Si O O Si Si O O Si O Si O O Si Si O O O Si O Si O O Si O Si Hf Hf Hf Hf Hf O O O O Hf O O Hf O Hf Hf Hf O O O O Hf O Hf O O O O O O O O O O O O O O O Hf Hf O Hf O Hf O O O Hf O Hf O O O O Hf O Hf O Hf Hf Hf O O O O O O O O O Hf O Gd Gd Dy O O Dy Gd Dy O O O O O O O O Gd O Dy", "tags": "11101111001111100001111010001011000001101101100001000001001011000110000121212121212221212211122211122221221121121221221211112211111121221221221111111111111111111111", "positions_angstrom": [[2.301, 9.593, 13.619], [2.048, 7.46, 10.356], [2.328, 4.549, 9.846], [6.349, 4.383, 5.656], [7.112, 8.951, 9.209], [6.174, 8.02, 15.419], [2.212, 4.192, 11.41], [7.098, 7.934, 14.07], [3.03, 7.819, 6.008], [0.044, 4.913, 8.386], [10.186, 0.288, 9.877], [7.793, 7.298, 11.266], [5.311, 8.017, 11.667], [6.048, 5.506, 11.773], [1.395, 0.32, 13.114], [4.617, 9.996, 6.176], [5.6, 1.878, 5.662], [1.66, 4.864, 8.443], [2.139, 3.711, 7.41], [3.583, 3.352, 11.75], [2.353, 5.435, 12.407], [5.031, 2.592, 11.682], [2.449, 8.628, 9.351], [7.954, 4.515, 5.92], [6.16, 6.85, 10.945], [3.749, 8.804, 8.357], [10.024, 2.492, 7.342], [2.183, 3.877, 5.789], [5.706, 2.769, 10.2], [4.959, 3.397, 7.735], [0.164, 9.908, 12.344], [9.629, 3.238, 11.449], [3.728, 3.622, 5.36], [8.817, 10.15, 6.056], [9.662, 0.844, 5.324], [1.021, 2.878, 5.194], [1.15, 9.013, 8.355], [5.151, 6.759, 15.545], [6.205, 6.629, 9.313], [2.187, 6.271, 7.847], [0.711, 3.586, 11.61], [3.218, 0.769, 10.825], [5.723, 0.973, 8.135], [9.587, 8.346, 9.775], [2.811, 9.8, 10.425], [6.803, 7.678, 8.207], [1.872, 5.429, 5.381], [10.202, 9.527, 8.839], [5.679, 7.827, 7.038], [0.774, 1.302, 14.177], [5.149, 3.364, 6.108], [10.038, 2.383, 5.714], [9.385, 9.998, 7.557], [8.171, 4.303, 7.536], [5.798, 0.552, 6.553], [3.511, 1.663, 9.472], [9.48, 3.697, 8.284], [8.848, 3.365, 5.174], [9.37, 1.7, 11.92], [4.233, 8.568, 6.843], [8.142, 8.627, 10.414], [9.201, 3.317, 9.856], [7.244, 10.468, 6.173], [8.555, 5.945, 5.404], [9.135, 7.288, 6.123], [2.049, 1.185, 11.869], [4.956, 2.219, 8.867], [8.223, 7.359, 7.482], [0.26, 7.228, 6.3], [1.817, 6.752, 6.336], [8.934, 8.699, 5.321], [9.63, 0.235, 11.401], [0.932, 1.399, 23.39], [5.378, 4.716, 16.021], [3.526, 3.149, 22.305], [10.226, 8.404, 19.732], [8.775, 6.649, 22.282], [6.396, 2.9, 16.061], [2.41, 4.898, 22.009], [6.44, 7.322, 19.359], [7.655, 4.9, 21.997], [2.836, 3.189, 18.154], [4.897, 3.153, 23.778], [7.339, 10.143, 23.815], [6.191, 1.397, 23.401], [8.91, 10.188, 20.088], [3.527, 6.651, 22.302], [7.898, 3.274, 17.473], [8.773, 10.149, 22.281], [2.084, 3.146, 23.826], [9.186, 1.335, 17.861], [1.706, 3.439, 16.412], [3.511, 8.508, 18.074], [6.192, 4.899, 23.398], [10.141, 3.148, 23.757], [0.936, 4.896, 23.392], [3.945, 4.832, 17.634], [5.921, 2.912, 12.92], [1.327, 1.746, 18.546], [4.936, 1.405, 21.82], [4.937, 8.399, 21.818], [7.34, 6.649, 23.813], [2.082, 6.649, 23.819], [2.001, 6.75, 16.57], [7.656, 8.398, 21.994], [10.184, 1.402, 21.8], [6.811, 5.087, 17.477], [9.469, 3.149, 20.08], [10.184, 8.403, 21.802], [1.675, 4.587, 19.042], [3.919, 1.374, 17.992], [6.193, 8.396, 23.397], [7.832, 6.684, 18.224], [7.34, 3.15, 23.815], [0.936, 8.4, 23.389], [3.666, 6.824, 20.135], [3.525, 10.152, 22.301], [4.896, 10.152, 23.773], [3.82, 4.534, 14.777], [2.081, 10.15, 23.822], [2.527, 10.4, 18.398], [8.984, 6.612, 20.118], [5.134, 1.46, 19.673], [9.115, 8.341, 18.102], [10.142, 6.65, 23.756], [4.896, 6.65, 23.778], [3.746, 2.925, 20.065], [4.872, 8.43, 19.719], [0.944, 6.906, 19.347], [2.69, 6.359, 18.407], [9.192, 4.935, 18.063], [10.33, 5.012, 19.688], [8.773, 3.15, 22.282], [10.192, 1.29, 19.655], [2.408, 1.401, 22.007], [10.184, 4.897, 21.804], [7.302, 0.846, 14.034], [2.411, 8.403, 22.008], [4.934, 4.904, 21.819], [6.017, 10.098, 19.21], [10.14, 10.155, 23.755], [7.655, 1.398, 22.004], [0.941, 9.984, 19.587], [7.477, 2.794, 14.239], [4.638, 0.923, 11.716], [6.139, 9.851, 13.098], [7.744, 10.096, 18.039], [1.438, 7.637, 12.47], [5.173, 9.288, 15.074], [10.42, 6.452, 13.645], [1.709, 5.316, 14.953], [0.412, 1.736, 16.201], [4.488, 5.899, 13.26], [1.771, 10.243, 16.594], [8.975, 2.946, 15.726], [2.829, 7.129, 14.057], [8.718, 3.986, 12.565], [3.715, 10.226, 20.19], [7.028, 8.17, 16.788], [6.747, 2.233, 18.788], [6.839, 4.941, 14.512], [3.007, 8.612, 15.602], [8.181, 9.903, 11.436], [8.281, 6.073, 13.276]]}, "structure_after_r2SCAN": {"cell_angstrom": [10.5, 10.5, 29.0], "elements": "O O O O O Si Si O O O O O O O Si O O Si O O O Si Si Si Si O O Si O O O Si O Si O O O O O O O Si O O O Si O Si O O Si Si O O Si O Si O O Si Si O O O Si O Si O O Si O Si Hf Hf Hf Hf Hf O O O O Hf O O Hf O Hf Hf Hf O O O O Hf O Hf O O O O O O O O O O O O O O O Hf Hf O Hf O Hf O O O Hf O Hf O O O O Hf O Hf O Hf Hf Hf O O O O O O O O O Hf O Gd Gd Dy O O Dy Gd Dy O O O O O O O O Gd O Dy", "tags": "11101111001111100001111010001011000001101101100001000001001011000110000121212121212221212211122211122221221121121221221211112211111121221221221111111111111111111111", "positions_angstrom": [[2.306, 9.875, 13.523], [2.024, 7.438, 10.3], [2.34, 4.539, 9.846], [6.349, 4.383, 5.656], [7.058, 8.946, 9.218], [6.255, 8.298, 15.178], [2.214, 4.261, 11.43], [7.204, 8.24, 13.859], [3.03, 7.819, 6.008], [0.044, 4.913, 8.386], [10.181, 0.326, 9.836], [7.741, 7.268, 11.223], [5.192, 7.784, 11.508], [5.98, 5.314, 11.63], [1.352, 0.542, 13.001], [4.617, 9.996, 6.176], [5.6, 1.878, 5.662], [1.66, 4.864, 8.443], [2.139, 3.711, 7.41], [3.608, 3.439, 11.816], [2.352, 5.54, 12.387], [5.016, 2.636, 11.673], [2.451, 8.623, 9.335], [7.954, 4.515, 5.92], [6.135, 6.673, 10.836], [3.749, 8.804, 8.357], [10.024, 2.492, 7.342], [2.183, 3.877, 5.789], [5.683, 2.773, 10.188], [4.959, 3.397, 7.735], [0.122, 10.048, 12.336], [9.616, 3.326, 11.439], [3.728, 3.622, 5.36], [8.817, 10.15, 6.056], [9.662, 0.844, 5.324], [1.021, 2.878, 5.194], [1.15, 9.013, 8.355], [5.224, 7.047, 15.308], [6.276, 6.525, 9.216], [2.187, 6.271, 7.847], [0.687, 3.692, 11.609], [3.17, 0.795, 10.743], [5.723, 0.973, 8.135], [9.55, 8.389, 9.812], [2.756, 9.798, 10.432], [6.803, 7.678, 8.207], [1.872, 5.429, 5.381], [10.202, 9.527, 8.839], [5.679, 7.827, 7.038], [0.746, 1.624, 13.974], [5.149, 3.364, 6.108], [10.038, 2.383, 5.714], [9.385, 9.998, 7.557], [8.171, 4.303, 7.536], [5.798, 0.552, 6.553], [3.491, 1.661, 9.388], [9.48, 3.697, 8.284], [8.848, 3.365, 5.174], [9.283, 1.778, 11.859], [4.233, 8.568, 6.843], [8.08, 8.638, 10.432], [9.18, 3.358, 9.85], [7.244, 10.468, 6.173], [8.555, 5.945, 5.404], [9.135, 7.288, 6.123], [1.956, 1.311, 11.676], [4.949, 2.22, 8.852], [8.223, 7.359, 7.482], [0.26, 7.228, 6.3], [1.817, 6.752, 6.336], [8.934, 8.699, 5.321], [9.599, 0.316, 11.341], [0.994, 1.83, 23.138], [5.423, 5.05, 15.912], [3.588, 3.58, 22.053], [10.258, 8.826, 19.494], [8.836, 7.08, 22.03], [6.47, 3.26, 16.025], [2.472, 5.329, 21.757], [6.505, 7.795, 19.148], [7.717, 5.331, 21.745], [2.876, 3.584, 18.003], [4.959, 3.584, 23.526], [7.401, 10.574, 23.563], [6.253, 1.828, 23.149], [8.966, 10.597, 19.848], [3.589, 7.082, 22.05], [7.98, 3.733, 17.413], [8.834, 10.58, 22.029], [2.145, 3.578, 23.574], [9.221, 1.751, 17.652], [1.778, 3.784, 16.246], [3.566, 8.919, 17.873], [6.254, 5.33, 23.146], [10.203, 3.58, 23.505], [0.998, 5.328, 23.14], [3.995, 5.208, 17.482], [6.066, 2.559, 12.882], [1.381, 2.146, 18.36], [4.998, 1.836, 21.568], [4.999, 8.83, 21.566], [7.402, 7.08, 23.561], [2.144, 7.08, 23.566], [2.087, 7.086, 16.396], [7.718, 8.829, 21.742], [10.246, 1.833, 21.548], [6.862, 5.502, 17.329], [9.488, 3.58, 19.787], [10.246, 8.834, 21.55], [1.727, 4.997, 18.867], [3.971, 1.806, 17.784], [6.255, 8.828, 23.145], [7.872, 7.096, 18.022], [7.402, 3.581, 23.563], [0.997, 8.831, 23.137], [3.732, 7.257, 19.912], [3.587, 10.583, 22.049], [4.958, 10.583, 23.521], [3.894, 4.788, 14.694], [2.143, 10.581, 23.57], [2.588, 10.818, 18.184], [9.036, 7.047, 19.888], [5.198, 1.876, 19.45], [9.169, 8.758, 17.86], [10.204, 7.081, 23.504], [4.958, 7.082, 23.526], [3.799, 3.336, 19.86], [4.923, 8.871, 19.486], [0.98, 7.326, 19.1], [2.737, 6.742, 18.233], [9.265, 5.404, 17.838], [10.388, 5.462, 19.458], [8.835, 3.581, 22.03], [10.225, 1.691, 19.426], [2.47, 1.832, 21.755], [10.246, 5.328, 21.552], [7.673, 1.062, 14.502], [2.473, 8.834, 21.756], [4.996, 5.335, 21.567], [6.034, 10.536, 18.88], [10.202, 10.586, 23.503], [7.717, 1.83, 21.751], [0.974, 10.386, 19.316], [7.561, 3.086, 14.27], [4.549, 0.978, 11.662], [6.345, 10.495, 13.175], [7.77, 10.492, 17.679], [1.483, 7.867, 12.368], [5.283, 9.606, 14.915], [10.474, 6.706, 13.506], [1.77, 5.605, 14.804], [0.432, 2.115, 16.025], [4.502, 6.123, 13.086], [1.836, 10.646, 16.396], [9.043, 3.47, 15.62], [2.88, 7.386, 13.884], [8.723, 4.126, 12.534], [3.768, 10.649, 19.959], [7.103, 8.443, 16.547], [6.805, 2.731, 18.704], [6.851, 5.149, 14.342], [3.083, 8.928, 15.445], [8.155, 9.962, 11.412], [8.37, 6.298, 13.229]]}, "notes_on_the_results": {"known_limit": "Where our DFT code holds a lanthanide's 4f shell in the core, it uses pslibrary's PAW files with an added f projector. That projector was set by agreement with VASP, so a repeat in VASP isn't wholly independent. "}, "run_times": ["melt and quench of 2 cells with the learned potential PET-MAD, 64 runs (164 atoms): 2,118 to 5,476 s each on 4 vCPUs (AMD EPYC, Intel Xeon).", "r²SCAN relaxation in VASP, 128 runs (164 atoms): 1,031 to 5,583 s each on 16 vCPUs (AMD EPYC, Intel Xeon).", "HSE06 single point in VASP, 4 runs (164 atoms): 1,487 to 2,239 s each on 16 vCPUs (AMD EPYC)."]}